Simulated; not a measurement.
{"formula": "Ba2GeSe", "space_group": "Cmcm", "property": "optical response and colour of a metal", "method": {"name": "r²SCAN+rVV10", "program": "dft", "known_error": "In our tests on 21 metals, its reflectance near 633 nm missed the measured one by 4 percentage points in the median, but by 19 to 28 in copper, TiN and AuAl₂, and in an earlier test by 38 in VN."}, "notes": ["The spectrum is that of independent particles, without local fields or spin–orbit coupling. The free electrons' damping isn't calculated, but taken as 0.1 eV. The transitions between bands are smeared by 0.1 eV, and their lifetimes, which would smooth peaks and dips, are left out.", "A reflectance is a flat surface's at normal incidence, and the colour is that of its mirror reflection in daylight. They and ε are means over polarisations. The film is free-standing and has that mean ε, and the sunlight is AM1.5G. The sphere is far smaller than the wavelength, and a value for a range is a mean over photon energy.", "The lowest plasmon is taken as the first energy at which ε₁ rises through zero with an ε₂ under 2, or under 5 if that zero is sharp. The strongest peak of energy loss can lie far higher. Over 8 eV ε₁ often grazes zero, so the plasmon can be many eV wide, and another zero could have counted. Its energy hasn't been tested against measurement."], "values": {"unscreened_plasma_energy_of_free_electrons_eV": 1.58, "least_unscreened_plasma_energy_over_polarisations_eV": 0.48, "polarisation_of_plasmon_and_onset": "along c", "lowest_plasmon_eV": 10.63, "interband_onset_eV": null, "reflectance_percent": {"450 nm": 31, "550 nm": 31, "633 nm": 28, "650 nm": 28}, "permittivity_at_633_nm": {"ε1": 7.6, "ε2": 4.9}, "interband_ε2": {"0.5 eV": 8.2, "0.75 eV": 8.7, "1 eV": 3.7, "1.25 eV": 2.4, "1.5 eV": 2.5, "2 eV": 4.9, "3 eV": 7.3, "5 eV": 4.8}, "colour_CIELAB": {"L*": 62, "a*": -1, "b*": -1, "C*": 2}, "sunlight_absorbed_by_an_opaque_piece_percent": 71, "daylight_through_a_10_nm_film_percent": 52, "width_of_hyperbolic_range_eV": 0.07, "absorption_of_a_small_sphere_in_water_um2_per_um3": {"400 to 700 nm": 11, "700 to 1350 nm": 4.6}, "mean_interband_ε2_from_800_to_2500_nm": 4.9}, "structure": {"cell": {"a": 4.896, "b": 25.696, "c": 4.441}, "sites": [["Ba", "4c", 0, 0.0627, 0.25], ["Ba", "4c", 0, 0.3156, 0.25], ["Ge", "4c", 0, 0.4698, 0.25], ["Se", "4c", 0, 0.1892, 0.25]], "relaxed_in": "r²SCAN+rVV10", "starting_structure": "a calculated one from the Alexandria database"}, "ground_state": {"method": "r²SCAN+rVV10", "program": "dft", "energy_above_hull_meV_per_atom": 39, "magnetic_order": "none"}, "notes_on_the_results": {"notes": ["The free electrons' plasma energy is 1.58 eV (1.6 along a, 0.5 along b and 2.2 along c). The plasmon is given for light polarised along c, where the crystal conducts best. That polarisation's ε₁ first rises through zero at 0.51 eV, but with an ε₂ of 12 that is too damped to count as a plasmon. The lowest zero that is sharp, or has little loss, is the plasmon at 10.63 eV.", "Up to 8 eV, the mean ε₂ of the transitions between bands has local peaks of 9.2 at 0.6 eV, 7.4 at 3.1 eV and 6.1 at 6.4 eV. For light polarised along c, the ε₂ of the transitions between bands is already over 1 at 0.3 eV, the lowest energy that is looked at, so no onset is given. A clear window, in which it stays under 1 just above the plasmon, is looked for only where the plasmon lies under 5 eV.", "At 633 nm, by axis, ε is 5.8 + 3.8i along a, 10 + 2.8i along b and 6.8 + 8.1i along c. Depending on the polarisation, it reflects 22% along a, 29% along b and 33% along c, a contrast of 10 points by the unrounded values.", "Between 0.5 and 5 eV, a small sphere of it in water absorbs with its most prominent peak at 0.93 eV, where its cross-section for each volume is 8.3 μm² per μm³ and ε is −0.68 + 7.2i for the polarisation that absorbs most. By 5 eV that cross-section has risen further, to 52. The sphere's plasmon needs ε₁ near −3.5 and a small ε₂.", "From 0.3 eV, the lowest energy that is looked at, to 0.37 eV the crystal is hyperbolic: ε₁ is negative for one polarisation and positive for another, and in both larger in size than ε₂. The loss matters least at 0.30 eV, where ε is −3.2 + 12i along a, 8.3 + 3.6i along b and −30 + 20i along c. Its upper end is set by the negative ε₁, and just beyond it ε is −13 + 13i along c."]}, "run_times": {"this_property": ["r²SCAN+rVV10 single point with independent-particle optics (8 atoms, 224 k-points, 112-point k-mesh for the optics, 146 bands, k·p interpolation between the k-points): 72 s on 4 vCPUs (AMD EPYC)."]}}